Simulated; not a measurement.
{"formula": "C11H11NO6", "space_group": "P-1", "property": "band gap", "method": {"name": "HSE06, without phonons or spin–orbit coupling, but for the values that name the coupling", "program": "dft", "known_error": "In our tests on crystals of molecules or rare-gas atoms, HSE06's gap was 2 to 4.6 eV narrower than our G₀W₀'s and 3.8 narrower than one measured band gap, though 0.3 above one edge of absorption."}, "notes": ["HSE06's band edges were sought on its k-mesh, at points where the ground state's bands lie at or near their edges, and where its own levels pointed to a narrower gap. So a place that symmetry doesn't fix is usually taken from those bands, and is only rough.", "Coordinates of k are in the reciprocal axes of the conventional cell."], "structure": {"cell": {"a": 6.467, "b": 7.377, "c": 11.648, "alpha": 78.34, "beta": 77.59, "gamma": 76.06}, "sites": [["C", "2i", 0.0043, 0.1297, 0.2605], ["C", "2i", 0.0537, 0.36, 0.7576], ["C", "2i", 0.0516, 0.8827, 0.8463], ["C", "2i", 0.082, 0.7549, 0.5463], ["C", "2i", 0.1503, 0.7778, 0.6526], ["C", "2i", 0.2548, 0.3436, 0.9], ["C", "2i", 0.2608, 0.8032, 0.8671], ["C", "2i", 0.2785, 0.2637, 0.7073], ["C", "2i", 0.362, 0.7055, 0.6747], ["C", "2i", 0.4083, 0.2418, 0.8065], ["C", "2i", 0.4183, 0.7163, 0.7803], ["H", "2i", 0.0686, 0.0463, 0.088], ["H", "2i", 0.0771, 0.5241, 0.0835], ["H", "2i", 0.1658, 0.6452, 0.4053], ["H", "2i", 0.2148, 0.0848, 0.3566], ["H", "2i", 0.2737, 0.1312, 0.6812], ["H", "2i", 0.3369, 0.3536, 0.626], ["H", "2i", 0.4561, 0.743, 0.9796], ["H", "2i", 0.4185, 0.3419, 0.2034], ["H", "2i", 0.46, 0.0945, 0.8457], ["H", "2i", 0.4827, 0.6387, 0.6074], ["H", "2i", 0.4461, 0.6995, 0.2208], ["O", "2i", 0.1045, 0.1827, 0.4741], ["O", "2i", 0.1109, 0.5983, 0.2855], ["O", "2i", 0.2068, 0.0543, 0.278], ["O", "2i", 0.2322, 0.6568, 0.4726], ["O", "2i", 0.2931, 0.3701, 0.9938], ["O", "2i", 0.3071, 0.8131, 0.9728], ["N", "2i", 0.0564, 0.402, 0.8672]], "relaxed_in": "r²SCAN+rVV10", "starting_structure": "a measured one from the Crystallography Open Database"}, "values": {"band_gap_eV": 4.13, "gap_type": "indirect", "valence_top_at": "zone-boundary point k = (0, 0.5, 0.5)", "conduction_bottom_at": "zone-boundary point k = (0.5, 0.5, 0)", "least_direct_gap_eV": 4.23, "least_direct_gap_at": "near k = (0, 0.33, 0.25)", "band_gap_with_spin_orbit_eV": 4.13}, "ground_state": {"method": "r²SCAN+rVV10", "program": "dft", "energy_above_hull_meV_per_atom": 160, "band_gap_eV": 3.33, "magnetic_order": "none"}, "notes_on_the_results": {"notes": ["Spin–orbit coupling doesn't change the gap in r²SCAN on this structure, and so is taken not to change HSE06's.", "The remaining notes are on the crystal's structure and ground state.", "Its volume ends 6% smaller than in the measured structure from which it began. The calculation leaves out thermal and zero-point expansion."]}, "run_times": {"this_property": ["HSE06 single point with band energies (58 atoms, 12 k-points, bands at 7 k-points): 27 s on 16 vCPUs (Intel Xeon).", "r²SCAN single point, 2 runs (58 atoms): 9 s (18 k-points) and 32 s (90 k-points) on 16 vCPUs (Intel Xeon).", "r²SCAN single point with band energies, 3 runs (58 atoms, 18 k-points): from 16 s (bands at 15 k-points) to 39 s (bands at 67 k-points) on 16 vCPUs (Intel Xeon), summing to 84 s.", "r²SCAN+SOC single point with band energies (58 atoms, 18 k-points, with a search for the band edges over many further k-points): 28 s on 16 vCPUs (Intel Xeon).", "Together these used 48 vCPU-minutes.", "Of these, the runs added for a study of the band edges with spin–orbit coupling (methods run: r²SCAN, r²SCAN+SOC) used 41 vCPU-minutes.", "A calculation may also rest on runs that weren't added for it."]}}